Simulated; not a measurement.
{"formula": "Ca2BiNiO6", "space_group": "P2_1/m", "property": "orbital make-up of the electronic states", "method": {"name": "r²SCAN+U (U = 2.4 eV on Ni), with Löwdin's projections of the states", "program": "our DFT code", "known_error": "In our tests on eleven compounds of Cr to Ni, VASP's U, which acts on other orbitals than our DFT code's, gave the d states 1 to 9 points more of the valence edge, in one made the lowest empty state another band's, and moved the d states' centre up by up to 0.4 eV and the anion's p down by up to 0.6 in the five where those were compared, while another choice of orbitals often changes a share by 10 to 60% of itself."}, "notes": ["Our DFT code projects the states on free atoms' orbitals, made orthogonal by Löwdin's method, and our own script averages over energy, so counts and shares are approximate.", "A shell's centre is the mean energy of the middle 80% of its filled states, over all its element's atoms, and its marks are the means around their 10% and 90% points. Its count includes its share of the bonds, so a formally empty shell has one too.", "What a shell has below the lowest energy that is counted, as in the 2s bands of N, O and F, is left out, so its count can be short.", "Energies are from the Fermi level, and states are counted down to −12 eV, or −17 for Bi 6s. A shell may have gaps between its marks, so its centre is a mean and needn't be a level. Weight in a distant band can pull a mark far out, and the centre too.", "The U lowers the filled states of the shell that it acts on and raises the empty ones, so these figures depend on its size.", "Densities of states are of both spins, and are converged to about 5%, except beside narrow peaks and in dips. Those at the Fermi level are averaged over about 0.1 eV, so beside a steep edge they take in its tail.", "The rest of the states lies in shells that aren't named, such as most elements' outer s, or in no orbital, as between the atoms. Most metals' empty p shells aren't projected on, so their neighbours' counts and shares take in part of that weight.", "The empty d shell of Ca is projected on for the shares, and not for the counts.", "The d shell of Ca is wide enough to take in part of the neighbours' states, so its weight at the Fermi level can be too high.", "These states are calculated without spin–orbit coupling, which would split Bi 6p.", "The remaining notes are on the crystal's structure and ground state.", "r²SCAN+U can choose the wrong magnetic order, or give one to a crystal that really has none."], "caution": "The crystal's structure or ground state is in some doubt; see the notes after the results.", "structure": {"cell": {"a": 5.423, "b": 7.89, "c": 5.718, "beta": 91.7}, "sites": [["Ca", "2e", 0.0182, 0.25, 0.4174], ["Ca", "2e", 0.4759, 0.25, 0.9473], ["Ni", "2a", 0, 0, 0], ["Bi", "2d", 0.5, 0, 0.5], ["O", "2e", 0.6187, 0.25, 0.5421], ["O", "2e", 0.9012, 0.25, 0.0275], ["O", "4f", 0.1984, 0.0539, 0.6984], ["O", "4f", 0.2936, 0.0563, 0.1921]], "relaxed_in": "r²SCAN+U (U = 2.4 eV on Ni)", "starting_structure": "a guess, made by putting other elements into a known structure and scaling its cell"}, "values": {"filled_shells": {"Ni 3d": {"electrons_per_atom": 8.1, "centre_eV": -3.31, "lower_mark_eV": -5.0, "upper_mark_eV": -1.1}, "Bi 6s": {"electrons_per_atom": 0.9, "centre_eV": -9.33, "lower_mark_eV": -10.1, "upper_mark_eV": -6.2}, "Bi 6p": {"electrons_per_atom": 1.1, "centre_eV": -4.65, "lower_mark_eV": -5.9, "upper_mark_eV": -2.4}, "O 2p": {"electrons_per_atom": 5.1, "centre_eV": -2.3, "lower_mark_eV": -4.9, "upper_mark_eV": -0.7}}, "states_at_the_fermi_level_per_eV_per_atom": 0.12, "mean_states_per_eV_per_atom_in_ranges_from_the_fermi_level": {"−1.5 to 0 eV": 0.85, "−0.3 to 0 eV": 0.081, "0 to 0.3 eV": 0.14, "0 to 1.5 eV": 0.069}, "shares_at_the_fermi_level_percent": {"O 2p": 76, "Ni 3d": 18, "Ca 3d": 2, "Bi 6p": 1, "the rest": 4}, "states_at_the_fermi_level_per_eV_per_atom_of_its_element": {"Ca 3d": 0.01, "Ni 3d": 0.21, "Bi 6s": 0.005, "Bi 6p": 0.008, "O 2p": 0.15}}, "ground_state": {"method": "r²SCAN+U", "program": "our DFT code", "energy_above_hull_meV_per_atom": 82, "magnetic_order": "ferromagnetic"}, "notes_on_the_results": {"notes": ["Within 1.5 eV of the Fermi level the density of states, per eV and atom and averaged over about 0.1 eV, is highest (1.37) at −1.05 eV. It stays above half of that from −2.43 to −0.48 eV, which reaches beyond those 1.5 eV. Within 1.5 eV of the Fermi level it is lowest (0.016) at +1.35 eV.", "The remaining notes are on the crystal's structure and ground state.", "Another structure of this formula, one from the Materials Project in space group C2/m, lies 11 meV per atom below the crystal.", "The electrons with a U may settle in several states, and this is the lowest that a search found in this cell.", "The crystal comes out as a metal with its U, which suits insulators: a U favours moments, and an order of charges or orbitals that would open a gap can be missed."]}, "run_times": {"this_property": ["Our DFT code, r²SCAN+U single point with density of states, 2 runs (20 atoms, 210 k-points, 1,296-point k-mesh for the density of states, spin-polarised): 2.6 to 2.7 min each on 16 vCPUs (AMD EPYC).", "Of these, the runs added for the analysis of the shells (methods run: r²SCAN+U) used 43 vCPU-minutes.", "Of these, the runs added for the analysis of the Fermi level (methods run: r²SCAN+U) used 41 vCPU-minutes.", "A calculation may also rest on runs that weren't added for it."]}}